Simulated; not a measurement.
{"formula": "RuCuGa2", "space_group": "P4/mmm", "property": "plasma frequency and Fermi velocity", "method": {"name": "r²SCAN", "program": "The DFT code and BoltzTraP2 26.3.1", "known_error": "In our tests on 28 metals, its plasma frequencies missed the measured ones by 13% in the median and were mostly too high, most of all in the magnets Fe and FeSn, at 1.7 and 2.6 times the measured."}, "notes": ["BoltzTraP2 interpolated the bands from 324 irreducible k-points. The sums over the Fermi surface are at 300 K, without spin–orbit coupling. The plasma frequency is Drude's, unscreened. All electrons are taken to have one mean free path λ, which isn't calculated. Correlations that make electrons heavier are left out."], "values": {"plasma_frequency_eV": 5.3, "rms_fermi_velocity_1e5_m_per_s": 7.04, "resistivity_times_mean_free_path_1e-16_ohm_m2": 12.8, "lowest_plasma_frequency_eV": 4.55, "highest_plasma_frequency_eV": 5.64, "resistivity_times_mean_free_path_along_best_axis_1e-16_ohm_m2": 11.6, "resistivity_times_mean_free_path_along_worst_axis_1e-16_ohm_m2": 16.0}, "structure": {"cell": {"a": 3.11, "c": 5.539}, "sites": [["Ru", "1a", 0, 0, 0], ["Cu", "1b", 0, 0, 0.5], ["Ga", "2h", 0.5, 0.5, 0.248]], "relaxed_in": "r²SCAN", "starting_structure": "a calculated one from the Alexandria database"}, "ground_state": {"method": "r²SCAN", "program": "dft", "energy_above_hull_meV_per_atom": 102, "magnetic_order": "none"}, "notes_on_the_results": {"notes": ["The plasma frequency is 5.64 eV in the ab plane and 4.55 along c, with a root mean square of 5.30. On their own k-mesh, these sums have 0.29 states per eV and atom at the Fermi level.", "The resistivity times λ is 11.6 × 10⁻¹⁶ Ω m² in the ab plane and 16.0 along c, with a harmonic mean of 12.8."]}, "run_times": {"this_property": ["r²SCAN single point with band energies, 3 runs (4 atoms, 810 k-points): from 6 s (bands at 147 k-points) to 19 s (bands at 320 k-points) on 4 vCPUs, summing to 33 s.", "BoltzTraP2, band interpolation and Boltzmann transport, 2 runs (4 atoms, 3 bands): 7 s (324 irreducible k-points) and 9 s (147 irreducible k-points) on 4 vCPUs (AMD EPYC).", "Together these used 3.3 vCPU-minutes."]}}